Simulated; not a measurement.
{"formula": "Y2CuGa2", "space_group": "C2/m", "property": "surface energy and work function", "of": {"face": "(1 0 0)", "termination": "Cu, with Y at 0.37 Å beneath it as cut"}, "method": {"name": "r²SCAN on a slab", "program": "dft", "known_error": "In our r²SCAN tests, work functions were 0.2 eV too low on average and up to 0.7 (37 faces of 16 crystals), and five elements' mean surface energies within 21% of measurement; compounds' are untested."}, "notes": ["The surface stress is rough: in our test on one face of a metal, it went from 0.8 to 1.9 N/m with the mesh and the thickness.", "The cut breaks 13.3 Y–Ga (3.03 to 3.15 Å), 8.8 Cu–Ga (2.48 Å), 8.8 Y–Cu (3.12 to 3.13 Å) and 4.4 Y–Y (3.78 Å) bonds per nm², for the two new faces together.", "The slab is bare and stoichiometric. A learned potential (PET-OMat) chose its cut and starting positions, from which r²SCAN relaxed it. A reconstruction may have been missed, and no other thickness was tried."], "structure": {"cell": {"a": 10.462, "b": 4.309, "c": 10.502, "beta": 118.26}, "sites": [["Y", "4i", 0.0213, 0, 0.3356], ["Y", "4i", 0.188, 0, 0.1084], ["Cu", "4i", 0.2721, 0, 0.6549], ["Ga", "4i", 0.3562, 0, 0.4357], ["Ga", "4i", 0.4818, 0, 0.1156]], "relaxed_in": "r²SCAN", "starting_structure": "a calculated one from the Alexandria database", "slab": {"atoms": 30, "thickness_A": 13.8, "surface_cell": {"a": 4.31, "b": 10.5, "gamma": 90.0}}}, "values": {"surface_energy_J_per_m2": 1.46, "work_function_eV": 3.28, "tensile_surface_stress_averaged_over_directions_N_per_m": 0.8, "outer_atoms_move_out_from_slab_middle_A": {"Cu": -0.35}}, "ground_state": {"method": "r²SCAN", "program": "dft", "energy_above_hull_meV_per_atom": 16, "magnetic_order": "none"}, "notes_on_the_results": {"notes": ["Another cut of this face gives 1.48 J/m²."]}, "run_times": {"this_property": ["The learned potential PET-OMat, first guess at the structure, which DFT may not use (10 atoms): 9 s on 4 vCPUs (Intel Xeon).", "The learned potential PET-OMat, screening and relaxations of candidate slabs, 3 runs (at most 112 atoms): from 53 s (1 face) to 4.0 min (15 faces) on 16 vCPUs (AMD EPYC), summing to 6.0 min.", "r²SCAN relaxation in a fixed cell, 4 runs (cell with vacuum): from 32 s (20 atoms, 81 k-points, 5 steps) to 2.0 min (30 atoms, 36 k-points, 5 steps) on 16 vCPUs, summing to 3.7 min.", "r²SCAN single point, 7 runs: from 27 s (10 atoms, 1,014 k-points) to 95 s (10 atoms, 1,352 k-points) on 16 vCPUs, summing to 5.6 min.", "Together these used 4.1 vCPU-hours.", "These runs were for 4 cuts of its faces together."]}}